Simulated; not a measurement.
{"formula": "ZnGeAs2", "space_group": "P-4m2", "property": "lattice thermal conductivity", "of": {"temperature_K": 600}, "method": {"name": "the phonons' Boltzmann equation with three-phonon, four-phonon and isotope scattering but none by electrons, and wave-like tunnelling between branches, on forces from r²SCAN", "program": "The DFT code, phono3py 4.13 and FourPhonon 1.3, with our own scripts for the force constants", "known_error": "In our test of r²SCAN near 300 K on 44 crystals that are bonded in three dimensions, it lay typically 13% above single crystals' measured values and 50% above polycrystals', and one in ten was off by a factor of 2. None of those was a metal or a magnet, or held hydrogen."}, "notes": ["The crystal is taken as perfectly ordered, and any mixing of its elements on one kind of site, as in a solid solution, would usually lower the conductivity, and greatly if their masses differ widely.", "The conductivity is a mean over directions, for the perfect lattice as it is at 0 K, whether or not that survives to this temperature.", "The force constants were fitted to the forces in 128 randomly displaced supercells, without the long-range forces of Born charges, which need a gap.", "In r²SCAN the crystal has no gap, or one of under 0.1 eV. Heat that electrons carry, which is most of a good metal's, is left out, and so is their scattering of phonons. In our test, InAs, InSb and black phosphorus, whose calculated gaps are under 0.1 eV, came within 13% of their measured conductivities. Cu, TiC and θ-TaN came within 15% of the lattice's part in published calculations that have that scattering, but W was 4 times as high. Al was about 2 to 3.5 times as high as published even without it. TiN, HfN, TaC and NbC, which were checked for their high values, were 4 to 9 times as high as published lattice parts.", "The strongest bonds set the cubic forces' share, which says little of a loosely held atom.", "The carriers' medians are weighted by the heat that each mode carries, and that of the free path needn't be the product of the other two. These medians follow whichever modes still carry the heat, so more scattering can raise them.", "Branches are counted from the lowest at each wavevector.", "The phonons' mesh has 3,757 wavevectors, and a listed mode's share of the heat is that of all its equivalent wavevectors together. The modes nearest Γ also stand for the longer waves that the mesh misses, so their shares, and those of the lowest frequencies, depend on the mesh. The four-phonon rates are sampled at random, so the lifetime and share of a mode that is scattered mostly that way can be far off.", "Tunnelling between branches is in the conductivity, and is left out of the shares of the heat and of the medians.", "The grains' walls are taken to scatter every phonon. The values by axis within one grain have the bulk crystal's tunnelling.", "The heat capacity and the diffusivity too are the vibrations' alone.", "The supercells' electrons are smeared by 0.2 eV, which weakens any anomaly that comes from the Fermi surface.", "Wavevectors q are in the reciprocal axes of the conventional cell."], "caution": "The crystal's structure or ground state is in some doubt; see the notes after the results.", "values": {"conductivity_W_per_m_K": 12, "conductivity_by_axis_W_per_m_K": {"a": 12, "b": 12, "c": 9.9}, "isotopically_pure_conductivity_W_per_m_K": 12, "conductivity_in_100_nm_grains_W_per_m_K": 6.2, "conductivity_by_axis_within_one_100_nm_grain_W_per_m_K": {"a": 6.8, "b": 6.8, "c": 5.2}, "frequency_below_which_heat_is_carried_in_100_nm_grains_cm-1": {"50%": 71, "90%": 141}, "percent_of_heat_by_the_lowest_three_branches_in_100_nm_grains": 65, "lattice_thermal_diffusivity_mm2_per_s": 6.4, "isochoric_heat_capacity_MJ_per_m3_K": 1.81, "heat_carriers": {"median_free_path_nm": 85, "median_speed_km_per_s": 2.6, "median_lifetime_ps": 33, "percent_of_heat_capacity_that_carries_half_the_heat": 1.3}, "frequency_below_which_heat_is_carried_cm-1": {"50%": 51, "90%": 117}, "percent_of_heat_by_frequency_cm-1": {"0 to 20": 10, "20 to 40": 25, "40 to 60": 26, "60 to 80": 14, "80 to 100": 11, "100 to 120": 5, "120 to 140": 4, "140 to 160": 2, "over 160": 4}, "percent_of_heat_by_branch": {"1": 28, "2": 24, "3": 28, "4": 7, "5": 10, "6": 1, "7 to 12": 2}, "modes_that_carry_the_most_heat": [{"branch": 3, "at": "q = (1/17, 0, 0)", "equivalent_wavevectors": 4, "frequency_cm-1": 25, "speed_km_per_s": 4.9, "lifetime_ps": 190, "percent_of_heat": 3.8}, {"branch": 1, "at": "q = (1/17, 0, 0)", "equivalent_wavevectors": 4, "frequency_cm-1": 11, "speed_km_per_s": 2.2, "lifetime_ps": 620, "percent_of_heat": 2.6}, {"branch": 3, "at": "q = (1/17, 0, 1/13)", "equivalent_wavevectors": 8, "frequency_cm-1": 34, "speed_km_per_s": 5.1, "lifetime_ps": 73, "percent_of_heat": 2.6}, {"branch": 1, "at": "q = (1/17, 0, 1/13)", "equivalent_wavevectors": 8, "frequency_cm-1": 17, "speed_km_per_s": 2.4, "lifetime_ps": 270, "percent_of_heat": 2.1}, {"branch": 3, "at": "q = (1/17, 1/17, 0)", "equivalent_wavevectors": 4, "frequency_cm-1": 32, "speed_km_per_s": 4.5, "lifetime_ps": 130, "percent_of_heat": 1.9}, {"branch": 3, "at": "q = (1/17, 1/17, 1/13)", "equivalent_wavevectors": 8, "frequency_cm-1": 40, "speed_km_per_s": 4.7, "lifetime_ps": 64, "percent_of_heat": 1.8}, {"branch": 3, "at": "q = (0, 0, 1/13)", "equivalent_wavevectors": 2, "frequency_cm-1": 21, "speed_km_per_s": 4.6, "lifetime_ps": 220, "percent_of_heat": 1.7}, {"branch": 1, "at": "q = (1/17, 1/17, 1/13)", "equivalent_wavevectors": 8, "frequency_cm-1": 20, "speed_km_per_s": 2.6, "lifetime_ps": 190, "percent_of_heat": 1.6}], "heat_capacity_weighted_anharmonic_linewidth_percent_of_frequency": 1.7, "cubic_forces_at_classical_thermal_displacements_percent_of_harmonic": 23, "four_phonon_percent_of_heat_carrying_phonons_scattering": 17, "tunnelling_percent_of_conductivity": 1}, "structure": {"cell": {"a": 3.98, "c": 5.685}, "sites": [["Zn", "1a", 0, 0, 0], ["Ge", "1c", 0.5, 0.5, 0.5], ["As", "2g", 0, 0.5, 0.2435]], "relaxed_in": "r²SCAN", "starting_structure": "a calculated one from the Materials Project"}, "ground_state": {"method": "r²SCAN", "program": "dft", "energy_above_hull_meV_per_atom": 27, "magnetic_order": "none"}, "notes_on_the_results": {"notes": ["The conductivity would be 24% higher without four-phonon scattering, and 3% lower in the relaxation-time approximation.", "Our own correction for the longest sound waves, which phono3py's mesh samples poorly, gives 9% of the conductivity.", "By the fitted force constants, the lowest optical mode at Γ is 74 cm⁻¹, moving the atoms mostly perpendicular to c, with 44% of its kinetic energy on As, 31% on Zn and 25% on Ge; and the lowest mode of the waves that double the cell, at R, is 53 cm⁻¹, moving the atoms mostly perpendicular to c, with 53% of its kinetic energy on Zn and 47% on As.", "A separate calculation of its harmonic spectrum, by frozen waves, found no imaginary mode at its own wavevectors.", "The remaining notes are on the crystal's structure and ground state.", "The crystal lies 27 meV per atom above another structure of this formula, a measured one (COD 2310650) in space group I-42d.", "The ground state's bands, in r²SCAN, touch or overlap only slightly, and that functional can close a real gap."]}, "run_times": {"this_property": ["Drawing of randomly displaced supercells: 1 s on 4 vCPUs (AMD EPYC).", "r²SCAN single point, 120 runs: from 11 s (20 atoms, 40 k-points) to 45 s (32 atoms, 80 k-points) on 16 vCPUs (AMD EPYC), summing to 37 min.", "r²SCAN single point, 12 runs (16 atoms): from 20 s (3×3×3 k-mesh) to 34 s (48 k-points) on 4 vCPUs (AMD EPYC), summing to 5.6 min.", "phono3py and FourPhonon, phonon Boltzmann transport with three-phonon scattering and randomly sampled four-phonon processes, after a fit of force constants to given forces (4 atoms, 3,757 three-phonon q-points): 2.4 min on 16 vCPUs (AMD EPYC).", "Together these used 11 vCPU-hours."]}}